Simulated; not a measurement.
{"formula": "Ta2CSe2", "space_group": "R-3m", "property": "relaxed structure and formation energy", "method": {"name": "r²SCAN+rVV10", "program": "our DFT code", "known_error": "On layered crystals in our tests, it missed measured formation enthalpies by 0.08 eV per atom and volumes by 1.9% on average. Its competing phases and elements may have used any of our builds. Put on one zero, their energies agreed within 0.13 meV per atom in nine of ten, but about one magnetic run in fifty ended in another state."}, "notes": ["The values with spin–orbit coupling rest on a further run, with no atom moved. All the others leave it out.", "The hull is built from a list of measured and predicted phases of these elements, in the same method. Most of those were relaxed by a learned potential and then loosely by DFT, which in a few left the potential's cell as it was.", "In our tests the cohesive energies of 22 transition metals missed by 0.4 eV per atom on average, and a compound carries its elements' errors in proportion.", "The states at the Fermi level are averaged over about 0.1 eV.", "The formation energy is relative to bcc Ta, graphite and trigonal Se."], "values": {"formation_energy_eV_per_atom": -0.916, "energy_above_hull_meV_per_atom": 0, "cohesive_energy_eV_per_atom": 6.87, "band_gap_eV": 0.0, "states_at_fermi_level_per_eV_per_atom": 0.18, "unenhanced_sommerfeld_coefficient_mJ_per_K2_per_mol_of_atoms": 0.41, "density_g_per_cm3": 10.13, "volume_Å3_per_atom": 17.43, "magnetic_order": "none", "formation_energy_with_spin_orbit_eV_per_atom": -0.911, "band_gap_with_spin_orbit_eV": 0.0, "states_at_fermi_level_with_spin_orbit_per_eV_per_atom": 0.18, "dimensions_of_bonding": 2, "is_polar": false, "nearest_neighbours_Å": {"Ta–C": 2.24, "Ta–Se": 2.61}, "neighbours": {"Ta": "3 C at 2.24 Å, 3 Se at 2.61 Å and 3 Ta at 2.99 Å [TaC₃Se₃ octahedron, angles 79 to 96°]", "C": "6 Ta at 2.24 Å", "Se": "3 Ta at 2.61 Å"}, "lowest_mixture_of_other_formulas": [{"formula": "TaSe2", "space_group": "P6_3/mmc", "share_of_atoms": 0.6, "formation_energy_eV_per_atom": -0.938, "structure_is_from": "the Materials Project"}, {"formula": "TaC", "space_group": "Fm-3m", "share_of_atoms": 0.4, "formation_energy_eV_per_atom": -0.721, "structure_is_from": "the Materials Project"}], "energy_above_that_mixture_meV_per_atom": -65}, "structure": {"cell": {"a": 3.322, "c": 27.351}, "sites": [["Ta", "6c", 0, 0, 0.3753], ["C", "3a", 0, 0, 0], ["Se", "6c", 0, 0, 0.2266]], "relaxed_in": "r²SCAN+rVV10", "before_relaxation": {"source": "a calculated one from the Alexandria database", "space_group": "R-3m", "cell": {"a": 3.336, "c": 30.35}, "sites": [["Ta", "6c", 0, 0, 0.3714], ["C", "3a", 0, 0, 0], ["Se", "6c", 0, 0, 0.236]]}}, "notes_on_the_results": {"notes": ["DFT reaches this structure both by itself and after a learned potential has taken the relaxation's first steps. No distortion of lower symmetry was looked for, except any that an order of spins or orbitals brings, so the crystal may be unstable against one.", "Through its 3 C and 3 Se, Ta shares edges with 9 Ta, and corners with 3 Ta (Ta–C–Ta 180°).", "The strongest bonds, judged by their lengths, form layers, and the shortest contact between those is Se–Se at 3.80 Å.", "An estimate puts this formula's other structure higher. It rests on a stored DFT result in VASP's r²SCAN+rVV10, shifted by a fit to the scale of our DFT code's r²SCAN+rVV10. Only the shift depends on a structure that a learned potential relaxed. The nearest is in space group P-3m1, and is estimated to lie about 5 meV per atom higher.", "The relaxed crystal is itself among the listed phases, one built by analogy with a form of Ta₂CS₂.", "No lower state came from starting with parallel spins.", "Its electrons could fill whole bands, but these overlap the next by at least 0.85 eV."]}, "run_times": {"relaxation_and_ground_state": ["The learned potential PET-MAD, first guess at the structure, which DFT may not use (5 atoms): 14 s on 4 vCPUs (AMD EPYC).", "Our DFT code, r²SCAN+rVV10 single point, 5 runs (5 atoms): from 5 s (432 k-points, light settings) to 8 s (432 k-points, spin-polarised, light settings) on 4 vCPUs, summing to 33 s.", "Our DFT code, r²SCAN+rVV10 relaxation, 3 runs (5 atoms): from 9 s (169 k-points, 5 steps) to 14 s (432 k-points, 7 steps) on 4 vCPUs, summing to 33 s.", "Our DFT code, r²SCAN+rVV10 relaxation (5 atoms, 1,323 k-points, 7 steps): 10 s on 16 vCPUs (AMD EPYC).", "Our DFT code, r²SCAN+rVV10 single point with band energies (5 atoms, 675 k-points, bands at 276 k-points): 10 s on 16 vCPUs (Intel Xeon).", "Our DFT code, r²SCAN+rVV10 single point with density of states (5 atoms, 432 k-points, 3,456-point k-mesh for the density of states): 8 s on 16 vCPUs (AMD EPYC).", "Our DFT code, r²SCAN+rVV10+SOC single point with density of states (5 atoms, 432 k-points, 3,456-point k-mesh for the density of states): 16 s on 16 vCPUs (AMD EPYC).", "Together these used 17 vCPU-minutes."]}}